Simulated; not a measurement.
{"formula": "Ta3NbC2As2", "space_group": "P3m1", "property": "electric field gradients and quadrupole couplings", "method": {"name": "r²SCAN", "program": "dft", "known_error": "In our tests on 74 crystals, 83 quadrupole couplings of various elements lay typically 10% from the measured ones, and within 25% four times in five, though small ones can be far off."}, "notes": ["The gradients are for atoms at rest. Vzz is the tensor's principal value of largest size. A coupling is the size of eQVzz/h, for the isotope's tabulated quadrupole moment Q (Stone, IAEA, INDC(NDS)-0833, 2021). A site's number counts its element's sites in the structure's order.", "Spin–orbit coupling is left out, which can move the gradients at and beside Ta. In our tests it moved some heavy elements' by next to nothing, and Bi's in Bi₂Se₃ by over half."], "structure": {"cell": {"a": 3.337, "c": 11.816}, "sites": [["Ta", "1a", 0, 0, 0], ["Ta", "1a", 0, 0, 0.3117], ["Ta", "1b", "1/3", "2/3", 0.4996], ["Nb", "1b", "1/3", "2/3", 0.8119], ["C", "1c", "2/3", "1/3", 0.4056], ["C", "1c", "2/3", "1/3", 0.9085], ["As", "1a", 0, 0, 0.6547], ["As", "1b", "1/3", "2/3", 0.1561]], "relaxed_in": "r²SCAN", "starting_structure": "a calculated one from the Open Quantum Materials Database"}, "values": {"sites": {"Ta1": {"Vzz_1e21_V_per_m2": 3.23, "asymmetry": 0.0, "isotope": "181Ta", "quadrupole_coupling_size_MHz": 248, "highest_NQR_line_MHz": 53.1}, "Ta2": {"Vzz_1e21_V_per_m2": 2.04, "asymmetry": 0.0, "isotope": "181Ta", "quadrupole_coupling_size_MHz": 156, "highest_NQR_line_MHz": 33.4}, "Ta3": {"Vzz_1e21_V_per_m2": 1.04, "asymmetry": 0.0, "isotope": "181Ta", "quadrupole_coupling_size_MHz": 80.1, "highest_NQR_line_MHz": 17.2}, "Nb": {"Vzz_1e21_V_per_m2": 1.74, "asymmetry": 0.0, "isotope": "93Nb", "quadrupole_coupling_size_MHz": 13.5, "highest_NQR_line_MHz": 2.24}, "C1": {"Vzz_1e21_V_per_m2": 0.12, "asymmetry": 0.0}, "C2": {"Vzz_1e21_V_per_m2": 0.22, "asymmetry": 0.0}, "As1": {"Vzz_1e21_V_per_m2": -3.11, "asymmetry": 0.0, "Vzz_axis": "along c", "isotope": "75As", "quadrupole_coupling_size_MHz": 23.4, "highest_NQR_line_MHz": 11.7}, "As2": {"Vzz_1e21_V_per_m2": -1.84, "asymmetry": 0.0, "Vzz_axis": "along c", "isotope": "75As", "quadrupole_coupling_size_MHz": 13.8, "highest_NQR_line_MHz": 6.91}}}, "ground_state": {"method": "r²SCAN", "program": "dft", "energy_above_hull_meV_per_atom": 14, "magnetic_order": "none"}, "notes_on_the_results": {"notes": ["By Löwdin's projections, As1's p orbital along the axis of Vzz holds 1.29 electrons, and the two across it 1.22 each on average; As2's p orbital along the axis of Vzz holds 1.30 electrons, and the two across it 1.24 each on average. These counts move charge from anions to cations, so they compare only between sites with like neighbours, and to about 0.03 electron. In our tests an imbalance of under 0.2 electron followed the gradient poorly.", "At Ta1, Ta2, Ta3, Nb, C1 and C2, a coarser mesh of k-points may change the gradient by up to a quarter, or by 0.04 × 10²¹ V/m² where it is small."]}, "run_times": {"this_property": ["r²SCAN single point with electric field gradients, 2 runs (8 atoms): 19 s (1,800 k-points) and 25 s (4,032 k-points) on 16 vCPUs (AMD EPYC).", "r²SCAN single point (8 atoms, 972 k-points): 37 s on 4 vCPUs (AMD EPYC).", "Together these used 14 vCPU-minutes."]}}